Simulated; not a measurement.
{"material": "amorphous In₁₁Se₈₉", "family": "selector and phase-change alloys", "design": {"base": "Se", "second": "In", "second_percent": 11, "third": null, "third_percent": 0, "fourth": null, "fourth_percent": 0}, "nominal_atomic_percent": {"In": 11.0, "Se": 89.0}, "method": "One cell of this glass. A learned potential (a NEP) made a melt of about 100 atoms at 1400 K. The DFT code then cooled it on r²SCAN+rVV10's own forces, from 1200 to 300 K at 14 K/ps under 0.3 GPa, at Γ, with large-core PAW datasets, a cutoff of 300 eV, a smearing of 0.15 eV, steps of 10 fs and a loose convergence of the electrons. It then relaxed the atoms and the volume at 0 K, with its usual datasets. One cell's values scatter about the glass's. The load was chosen to bring six trial glasses near their measured densities when a learned potential cooled them. So fast a quench leaves more disorder than a real glass has, and the composition may really crystallise or unmix. The DFT code calculated the cells in r²SCAN+rVV10 at Γ, without spin. A cell counts as relaxed if no force is over 0.15 eV/Å. A learned potential proposes how the ions follow a strain or a field, and directions in which it slides are pinned. That can leave one cell's modulus a fifth too high. The moduli are Voigt's averages, an upper bound. Neighbours are counted within 0.4 Å of the sum of their covalent radii but not across four-membered rings, and their means are over the atoms. The mean bond length averages each kind of bond's median. The formation energy is from the elements' crystals, in the same build and at the same cutoff but on their own k-meshes, with no correction. The electrons' responses are plain r²SCAN's. ε∞ and the Born charges are by perturbation theory, on a shifted 2×2×2 mesh. The spectrum is the DFT code's, of independent electrons on a 2×2×2 mesh, with the empty bands raised by HSE06's shift. Tauc's line is fitted where α is 100,000 to 400,000 per cm. The index is at 1550 nm, from that spectrum alone. The index leaves out the defects' absorption, below the Tauc gap or under 0.25 eV in r²SCAN. From that cut up to the foot of the range of Tauc's fit, or to 0.2 eV above the cut if that is higher, ε₂ is capped by a curve of Tauc's form, (1 − cut/E)², which is scaled to meet the spectrum there, so that ε₂ falls to zero with no step. That shape is a choice. The cut, and the share of ε₂ that the cap keeps, are the whole glass's. A nearly gapless cell's index can be a fifth from the others'. In plain r²SCAN this cell's gap is 1.24 eV at Γ, but 1.16 eV on the spectrum's mesh, so a gap at Γ overstates its band gap.", "check_against_measurements": "None of these values has been checked against measurements.", "atoms_in_the_cell": {"In": 10, "Se": 87}, "density_g_per_cm3": 4.498, "youngs_modulus_gpa": null, "mean_coordination": 2.33, "mean_bond_length_angstrom": 2.452, "formation_energy_ev_per_atom": -0.068, "static_dielectric_constant": 10.947, "refractive_index": 2.69, "tauc_gap_ev": null, "bulk_modulus_gpa": null, "shear_modulus_gpa": null, "electronic_dielectric_constant": 7.489, "hse06_gap_between_levels_at_gamma_ev": 1.796, "failures": [], "structure_relaxed_by_dft": {"cubic_cell_side_angstrom": 14.359, "positions_angstrom": {"In": [[1.868, 3.399, 13.709], [7.415, 5.228, 5.436], [10.567, 11.236, 11.173], [0.808, 11.58, 5.495], [6.034, 9.27, 2.691], [14.324, 1.148, 10.602], [2.667, 0.574, 7.496], [8.033, 12.338, 6.962], [2.891, 14.323, 11.806], [4.272, 11.447, 8.014]], "Se": [[5.223, 9.999, 11.763], [0.845, 1.064, 13.147], [9.482, 13.738, 13.957], [4.221, 7.9, 11.448], [4.56, 8.91, 7.827], [12.876, 1.638, 2.159], [3.697, 11.078, 13.147], [12.131, 13.767, 5.068], [14.0, 13.071, 3.774], [6.299, 3.791, 8.968], [10.249, 6.408, 10.666], [7.661, 7.02, 3.374], [11.993, 11.606, 0.659], [8.604, 3.412, 9.241], [12.397, 2.832, 10.408], [2.958, 8.246, 9.413], [13.2, 3.542, 3.59], [9.171, 4.427, 11.275], [11.63, 10.565, 2.652], [4.641, 6.012, 5.195], [11.361, 3.302, 5.061], [8.554, 10.412, 5.299], [5.369, 0.6, 7.199], [10.598, 1.583, 1.778], [10.335, 2.549, 13.982], [10.955, 4.762, 0.112], [14.11, 5.172, 12.94], [2.406, 0.321, 2.557], [13.585, 7.786, 9.517], [10.821, 6.965, 5.622], [10.25, 0.104, 9.189], [4.624, 0.962, 2.128], [7.149, 2.759, 4.67], [9.214, 0.279, 7.067], [2.571, 5.717, 2.095], [1.452, 3.625, 1.896], [2.426, 1.736, 9.8], [5.546, 12.784, 5.974], [6.237, 9.892, 5.242], [1.636, 6.618, 6.978], [7.384, 11.537, 9.341], [3.104, 4.853, 6.601], [1.43, 1.801, 5.626], [7.611, 14.1, 0.999], [5.482, 12.967, 9.715], [0.339, 9.517, 8.326], [4.675, 1.959, 14.354], [7.63, 5.248, 1.777], [1.197, 7.009, 12.404], [8.425, 12.863, 11.979], [13.817, 12.999, 10.108], [13.958, 2.095, 7.08], [10.569, 8.532, 2.046], [5.538, 7.376, 14.018], [4.092, 8.311, 1.293], [5.241, 0.374, 12.716], [1.835, 12.461, 7.781], [10.055, 4.982, 4.169], [13.898, 8.552, 11.73], [10.213, 10.069, 8.861], [14.046, 7.243, 1.729], [13.026, 14.276, 7.192], [11.366, 11.488, 7.325], [6.207, 6.159, 8.786], [8.522, 0.578, 10.711], [0.619, 9.555, 1.78], [8.08, 6.635, 7.462], [13.111, 9.99, 6.586], [12.147, 7.717, 0.519], [8.65, 8.128, 11.069], [12.43, 12.796, 12.033], [7.743, 10.58, 1.308], [4.508, 4.86, 3.138], [2.319, 12.472, 1.726], [2.089, 11.9, 11.611], [2.541, 9.858, 4.589], [8.935, 5.96, 14.351], [7.997, 12.491, 2.659], [3.756, 11.442, 3.32], [14.202, 10.606, 14.306], [5.004, 2.155, 5.356], [12.531, 6.046, 6.751], [3.658, 4.623, 12.28], [0.012, 6.574, 5.273], [13.851, 4.643, 10.569], [9.677, 9.382, 12.775], [5.31, 5.029, 13.95]]}}, "notes_on_the_results": {"why_null": "Values of tauc_gap_ev that aren't known to be sound are left out. Values of youngs_modulus_gpa, bulk_modulus_gpa and shear_modulus_gpa that aren't known to be sound are left out."}, "run_times": ["melt and quench on a learned NEP in LAMMPS, and an anneal on PET-MAD-S 1.6, of which only 4 hot melts are used here, 6 runs (97 to 104 atoms): 1,015 to 1,123 s each on 4 vCPUs (AMD EPYC).", "r²SCAN+rVV10 dynamics in the DFT code, for one of a quench's four stages, 16 runs (97 to 104 atoms): 1,885 to 5,793 s each on 16 vCPUs (AMD EPYC, Intel Xeon).", "r²SCAN+rVV10 relaxation, 4 runs (97 to 104 atoms): 163 to 659 s each on 8 vCPUs (AMD EPYC, Intel Xeon).", "r²SCAN+rVV10 elastic constants in the DFT code, with the ions' moves proposed by the learned potential PET-MAD-S 1.6, 3 runs (97 to 104 atoms): 253 to 409 s each on 16 vCPUs (AMD EPYC, Intel Xeon).", "r²SCAN optical spectrum and HSE06 levels in the DFT code, 4 runs (97 to 104 atoms): 118 to 320 s each on 16 vCPUs (AMD EPYC, Intel Xeon).", "elastic constants in the DFT code, with no result: 138 s on 16 vCPUs (AMD EPYC).", "r²SCAN response to a field in the DFT code, 4 runs (97 to 104 atoms): 650 to 1,196 s each on 16 vCPUs (Intel Xeon).", "r²SCAN+rVV10 force constants in the DFT code, along moves proposed by the learned potential PET-MAD-S 1.6, 3 runs (97 to 104 atoms): 95 to 265 s each on 16 vCPUs (AMD EPYC, Intel Xeon).", "r²SCAN+rVV10 force constants in the DFT code, with no result: 146 s on 16 vCPUs (AMD EPYC)."]}